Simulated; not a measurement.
{"material": "amorphous SiO₂/largely crystalline HfO₂ with an oxide layer of 75% Mg and 25% Ga", "family": "dipole layers between amorphous silica and largely crystalline hafnia", "design": {"dopant": "Ga", "codopant": "Mg", "share": 75}, "added_cations_1e14_per_cm2": {"Ga": 1.81, "Mg": 5.44}, "method": "Learned potentials made this structure. NEP89 quenched the two films, and PET-MAD relaxed them, and then, with every mass set to 25 u, melted the middle of the stack at 5000 K, held it at 3200 K for 4.5 ps, cooled it to 1400 K in 9 ps and then to 100 K, and relaxed it. r²SCAN at 500 eV (PAW, Γ point, dipole correction) then relaxed it for up to 12 steps, towards 0.12 eV/Å. Atoms tagged 0 stayed where the potentials put them, and those tagged 2 moved as one body. The undoped stacks' and crystalline oxides' values were calculated beforehand in the DFT code, with the same PAW files. A threshold shift is the vacuum step of a blank, which is the same stack with a layer of HfO₂, less this stack's.", "check_against_measurements": "This method missed its check: for six elements, differences between mean shifts were 0.32 V off, where 0.25 was allowed and predicting no change gives 0.44. That supports a large change's direction, and not its size. The other quantities are unchecked. No measured shift was compared for Ga.", "limits": "There is no silicon channel, gate metal or fixed charge, and the layer was put at the interface by hand. The potentials have no explicit long-range electrostatics. PET-MAD's energies favour large dipoles more than r²SCAN's do, so it probably exaggerates differences between layers. The slab's free faces can set its gap. The melt's height is fixed by an assumed volume for each oxide, which the added thickness mostly repeats.", "note": "This is one small glass. Its step scatters from glass to glass by 0.6 to 1.2 V, depending on the layer, so only the mean of many is a prediction. A state's shares are as the DFT code divides it among the atoms, and another division would give other shares.", "zero_of_the_shifts": "The blank only adds HfO₂ to HfO₂, which should shift nothing, yet its vacuum step lies 0.26 ± 0.05 V from that of the stack with no layer, for an unknown cause. So the zero of these shifts is unsure by about that much, and those from the blank were mostly more negative than the measured ones. This layer's mean shift is negative from the blank and positive from the stack with no layer, so the calculation doesn't show which way it moves a threshold.", "threshold_shift_of_all_cells_V": {"mean": -0.257, "standard_error": 0.077, "cells": 128, "mean_from_the_stack_with_no_layer": 0.007}, "r2SCAN": {"vacuum_step_hafnia_less_silica_eV": -1.965, "slab_gap_eV": 3.894, "highest_filled_state_shares": {"O": 0.95, "Si": 0.04, "Hf": 0.0, "Mg": 0.01, "Ga": 0.0}, "lowest_empty_state_shares": {"O": 0.55, "Si": 0.03, "Hf": 0.21, "Mg": 0.07, "Ga": 0.14}, "threshold_shift_V": 0.373, "largest_force_left_eV_per_angstrom": 0.117, "dopants": {"Ga": {"effective_coordination_number": 3.91, "oxygen_bond_angstrom": 1.861, "share_of_its_oxygens_on_Si": 0.29, "share_of_its_oxygens_on_Hf": 0.71}, "Mg": {"effective_coordination_number": 3.87, "oxygen_bond_angstrom": 2.005, "share_of_its_oxygens_on_Si": 0.43, "share_of_its_oxygens_on_Hf": 0.67}}, "Si_O_Si_bridges": 43, "oxygens_on_one_Si": 10, "O_O_bonds": 0}, "structure_from_the_learned_potentials": {"cell_angstrom": [10.5, 10.5, 28.0], "elements": "O O O Si O Si O Si O O O Si Si O Si O Si O O Si O O O Si Si O O O Si Si O Si O Si O Si O Si O Si O O Si O Si O O O O Si O O O O O O O O O O Si O Si O Si O O O O O Si O O O O O Hf O Hf Hf Hf Hf O O O O Hf O O Hf O O Hf O O Hf O O Hf O O O Hf O O O O Hf O Hf Hf O O O Hf O Hf O Hf O Hf O O Hf O O O O O O O O O O Hf Hf O Hf O Hf O O Hf O Mg Mg O O Ga O O Mg Mg O O Mg O O Mg O Ga", "tags": "00010110010111000001011011011100011010101001101101001010110000110101000111112111221121212222221222112111212122122211121211122221211211212212211211111111111111111", "positions_angstrom": [[5.747, 2.725, 7.575], [1.735, 3.892, 5.606], [0.318, 4.396, 7.753], [6.395, 2.9, 9.051], [6.294, 5.914, 7.435], [4.85, 3.696, 11.567], [1.648, 3.637, 9.863], [0.259, 4.372, 6.125], [9.318, 0.576, 5.345], [9.037, 4.123, 12.584], [5.131, 6.697, 5.339], [9.98, 9.599, 10.869], [0.77, 4.841, 9.237], [0.572, 2.61, 12.08], [8.843, 1.992, 6.005], [10.344, 5.91, 5.722], [7.461, 5.685, 8.537], [9.013, 8.357, 5.984], [1.593, 8.544, 7.709], [7.653, 7.455, 11.118], [6.5, 4.325, 5.384], [5.489, 9.095, 9.976], [0.074, 9.828, 12.403], [5.953, 2.95, 5.986], [1.591, 7.905, 9.203], [6.351, 7.588, 12.153], [3.918, 0.04, 8.571], [10.023, 5.04, 10.26], [9.791, 5.364, 11.832], [4.243, 8.966, 8.954], [9.634, 3.344, 5.515], [9.035, 6.769, 6.186], [1.346, 0.962, 8.377], [1.998, 2.718, 11.167], [5.84, 2.759, 12.451], [6.416, 5.857, 5.806], [0.372, 8.494, 10.099], [2.049, 9.017, 6.226], [7.069, 1.593, 9.576], [10.226, 0.905, 8.408], [7.189, 6.669, 9.8], [4.352, 7.884, 7.678], [3.193, 3.701, 6.334], [1.514, 6.292, 9.144], [5.655, 6.302, 13.051], [0.735, 9.336, 5.369], [3.002, 8.378, 9.87], [5.251, 5.22, 11.952], [9.304, 1.963, 7.574], [6.647, 1.486, 13.022], [8.743, 6.346, 7.759], [9.842, 10.011, 7.681], [2.422, 1.204, 11.02], [4.4, 3.028, 5.421], [8.375, 8.961, 10.854], [3.531, 5.275, 6.815], [5.189, 3.472, 10.005], [3.261, 3.522, 11.872], [7.236, 1.981, 5.67], [2.794, 10.474, 6.334], [9.833, 9.723, 6.081], [7.792, 6.409, 5.231], [9.731, 2.726, 13.006], [8.353, 1.724, 13.134], [3.943, 6.858, 6.442], [9.834, 0.496, 10.001], [7.516, 4.09, 8.854], [8.726, 6.569, 11.873], [2.828, 7.73, 5.628], [3.059, 2.506, 7.457], [2.815, 0.906, 7.686], [6.362, 0.168, 12.148], [9.127, 5.524, 18.272], [5.758, 2.718, 19.075], [8.931, 7.849, 14.12], [1.314, 7.85, 14.519], [0.471, 5.636, 22.338], [2.007, 4.776, 15.034], [7.279, 6.657, 18.685], [0.368, 6.577, 18.678], [2.222, 8.3, 21.234], [7.47, 5.637, 22.338], [5.61, 5.672, 18.311], [2.255, 2.923, 19.183], [7.471, 6.889, 20.755], [6.21, 1.3, 14.583], [9.22, 8.3, 21.237], [9.13, 8.056, 19.11], [7.468, 4.165, 20.951], [5.717, 3.049, 21.241], [0.469, 9.415, 20.951], [9.219, 4.489, 22.766], [7.472, 0.384, 22.344], [7.468, 1.638, 20.763], [2.474, 0.449, 18.603], [0.47, 0.384, 22.345], [5.725, 9.737, 22.766], [2.22, 4.487, 22.768], [1.804, 2.906, 15.37], [0.117, 10.411, 17.992], [7.473, 9.418, 20.947], [5.785, 8.142, 19.025], [3.818, 6.65, 18.584], [3.432, 2.405, 16.591], [5.715, 1.681, 22.717], [9.55, 10.066, 15.44], [2.218, 6.929, 22.706], [9.183, 9.202, 17.321], [5.72, 6.932, 22.708], [3.969, 5.636, 22.337], [3.936, 1.902, 18.523], [3.967, 4.163, 20.948], [9.218, 9.736, 22.769], [9.222, 1.679, 22.717], [3.481, 8.357, 14.831], [7.617, 7.659, 16.859], [4.361, 0.799, 15.44], [2.218, 1.677, 22.719], [0.692, 1.736, 18.673], [5.718, 4.491, 22.763], [1.945, 9.309, 17.566], [8.052, 2.568, 16.721], [2.097, 5.64, 18.418], [2.218, 3.046, 21.243], [0.47, 6.888, 20.753], [3.97, 6.889, 20.753], [2.223, 9.734, 22.764], [9.744, 5.42, 15.492], [9.222, 6.93, 22.71], [5.082, 0.632, 17.426], [3.48, 7.819, 16.984], [0.47, 1.636, 20.761], [2.199, 8.094, 19.185], [4.398, 6.929, 13.802], [9.218, 3.049, 21.242], [8.158, 6.551, 15.2], [3.967, 1.638, 20.761], [5.723, 8.3, 21.234], [2.85, 1.623, 14.195], [3.972, 0.384, 22.344], [3.975, 9.416, 20.95], [2.609, 10.058, 15.845], [7.462, 1.801, 18.437], [0.47, 4.164, 20.951], [5.038, 9.209, 11.977], [2.266, 0.382, 12.718], [10.297, 2.497, 14.515], [0.378, 7.92, 17.165], [0.812, 6.001, 14.46], [7.648, 10.386, 17.844], [3.556, 9.528, 13.195], [6.945, 10.412, 10.281], [9.46, 3.957, 17.011], [5.127, 9.358, 15.478], [6.726, 5.771, 14.13], [5.884, 9.312, 17.353], [9.261, 2.572, 19.09], [0.576, 2.808, 17.001], [8.644, 1.386, 15.232], [0.59, 5.765, 12.659], [10.338, 8.985, 14.107]]}, "structure_after_r2SCAN": {"cell_angstrom": [10.5, 10.5, 28.0], "elements": "O O O Si O Si O Si O O O Si Si O Si O Si O O Si O O O Si Si O O O Si Si O Si O Si O Si O Si O Si O O Si O Si O O O O Si O O O O O O O O O O Si O Si O Si O O O O O Si O O O O O Hf O Hf Hf Hf Hf O O O O Hf O O Hf O O Hf O O Hf O O Hf O O O Hf O O O O Hf O Hf Hf O O O Hf O Hf O Hf O Hf O O Hf O O O O O O O O O O Hf Hf O Hf O Hf O O Hf O Mg Mg O O Ga O O Mg Mg O O Mg O O Mg O Ga", "tags": "00010110010111000001011011011100011010101001101101001010110000110101000111112111221121212222221222112111212122122211121211122221211211212212211211111111111111111", "positions_angstrom": [[5.747, 2.725, 7.575], [1.735, 3.892, 5.606], [0.318, 4.396, 7.753], [6.4, 2.906, 9.037], [6.294, 5.914, 7.435], [4.871, 3.728, 11.508], [1.723, 3.713, 9.808], [0.259, 4.372, 6.125], [9.318, 0.576, 5.345], [9.08, 4.157, 12.505], [5.131, 6.697, 5.339], [9.991, 9.613, 10.824], [0.797, 4.876, 9.201], [0.606, 2.643, 11.939], [8.843, 1.992, 6.005], [10.344, 5.91, 5.722], [7.461, 5.685, 8.537], [9.013, 8.357, 5.984], [1.593, 8.544, 7.709], [7.68, 7.473, 11.082], [6.5, 4.325, 5.384], [5.529, 9.097, 9.915], [0.118, 9.891, 12.322], [5.953, 2.95, 5.986], [1.616, 7.919, 9.198], [6.384, 7.621, 12.109], [3.918, 0.04, 8.571], [10.017, 5.054, 10.177], [9.82, 5.391, 11.74], [4.256, 8.971, 8.933], [9.634, 3.344, 5.515], [9.035, 6.769, 6.186], [1.346, 0.962, 8.377], [2.06, 2.774, 11.086], [5.87, 2.784, 12.37], [6.416, 5.857, 5.806], [0.385, 8.503, 10.078], [2.049, 9.017, 6.226], [7.098, 1.614, 9.565], [10.226, 0.905, 8.408], [7.191, 6.679, 9.785], [4.352, 7.884, 7.678], [3.193, 3.701, 6.334], [1.545, 6.314, 9.124], [5.676, 6.331, 12.972], [0.735, 9.336, 5.369], [3.023, 8.393, 9.865], [5.31, 5.246, 11.865], [9.304, 1.963, 7.574], [6.702, 1.512, 12.897], [8.743, 6.346, 7.759], [9.842, 10.011, 7.681], [2.499, 1.272, 10.896], [4.4, 3.028, 5.421], [8.4, 8.969, 10.808], [3.531, 5.275, 6.815], [5.172, 3.475, 9.951], [3.291, 3.58, 11.841], [7.236, 1.981, 5.67], [2.794, 10.474, 6.334], [9.833, 9.723, 6.081], [7.792, 6.409, 5.231], [9.773, 2.748, 12.866], [8.398, 1.75, 12.969], [3.943, 6.858, 6.442], [9.822, 0.513, 9.983], [7.516, 4.09, 8.854], [8.753, 6.589, 11.831], [2.828, 7.73, 5.628], [3.059, 2.506, 7.457], [2.815, 0.906, 7.686], [6.414, 0.182, 12.055], [9.159, 5.615, 18.066], [5.798, 2.824, 18.873], [8.939, 7.952, 14.0], [1.351, 7.897, 14.351], [0.514, 5.726, 22.126], [2.085, 4.816, 14.828], [7.308, 6.74, 18.484], [0.398, 6.667, 18.472], [2.265, 8.39, 21.022], [7.513, 5.727, 22.126], [5.642, 5.769, 18.103], [2.295, 3.009, 18.973], [7.514, 6.979, 20.543], [6.286, 1.332, 14.462], [9.263, 8.39, 21.025], [9.181, 8.142, 18.917], [7.512, 4.255, 20.739], [5.76, 3.139, 21.029], [0.512, 9.505, 20.739], [9.262, 4.579, 22.554], [7.515, 0.474, 22.132], [7.511, 1.728, 20.551], [2.513, 0.547, 18.39], [0.513, 0.474, 22.133], [5.768, 9.827, 22.554], [2.263, 4.577, 22.556], [1.861, 2.955, 15.182], [0.159, 10.478, 17.824], [7.516, 9.508, 20.735], [5.836, 8.238, 18.819], [3.845, 6.73, 18.376], [3.485, 2.485, 16.387], [5.758, 1.771, 22.505], [9.613, 10.157, 15.294], [2.262, 7.019, 22.494], [9.223, 9.285, 17.143], [5.763, 7.022, 22.496], [4.012, 5.726, 22.125], [3.98, 1.997, 18.311], [4.01, 4.253, 20.736], [9.261, 9.826, 22.557], [9.265, 1.769, 22.505], [3.493, 8.4, 14.678], [7.681, 7.741, 16.672], [4.398, 0.849, 15.256], [2.261, 1.767, 22.507], [0.735, 1.812, 18.473], [5.761, 4.581, 22.551], [1.974, 9.4, 17.38], [8.08, 2.665, 16.531], [2.128, 5.731, 18.221], [2.261, 3.136, 21.031], [0.513, 6.978, 20.541], [4.013, 6.979, 20.541], [2.266, 9.824, 22.552], [9.822, 5.492, 15.31], [9.266, 7.02, 22.498], [5.136, 0.715, 17.246], [3.481, 7.876, 16.778], [0.513, 1.726, 20.549], [2.244, 8.182, 18.981], [4.394, 6.951, 13.679], [9.261, 3.139, 21.03], [8.219, 6.604, 15.048], [4.01, 1.728, 20.549], [5.766, 8.39, 21.022], [2.885, 1.666, 14.012], [4.015, 0.474, 22.132], [4.018, 9.506, 20.738], [2.632, 10.132, 15.657], [7.494, 1.898, 18.237], [0.513, 4.254, 20.739], [5.088, 9.238, 11.899], [2.284, 0.411, 12.561], [10.34, 2.517, 14.368], [0.414, 8.0, 16.958], [0.883, 6.044, 14.29], [7.704, 10.488, 17.646], [3.593, 9.596, 13.068], [6.982, 10.408, 10.189], [9.513, 4.02, 16.82], [5.143, 9.411, 15.317], [6.734, 5.814, 14.068], [5.956, 9.41, 17.158], [9.302, 2.666, 18.882], [0.624, 2.872, 16.806], [8.672, 1.447, 15.074], [0.652, 5.814, 12.498], [10.38, 9.045, 13.994]]}, "run_times": ["melt and quench of 2 cells with the learned potential PET-MAD, 64 runs (161 atoms): 2,047 to 5,762 s each on 4 vCPUs (AMD EPYC, Intel Xeon).", "r²SCAN relaxation, 128 runs (161 atoms): 95 to 1,109 s each on 16 vCPUs (AMD EPYC, Intel Xeon).", "HSE06 single point, 4 runs (161 atoms): 437 to 727 s each on 16 vCPUs (AMD EPYC, Intel Xeon)."]}